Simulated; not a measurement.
{"formula": "K4NpS5", "space_group": "I4/m", "property": "Bader charges", "method": {"name": "r²SCAN+rVV10, with Bader's analysis of the density", "program": "our DFT code", "known_error": "In our tests on over 100 crystals, our DFT code's and VASP's mean charges of an element differed by 0.01 e in the median, and by about 0.3 e at most, in perchlorates, where our DFT code's match a calculation with all the electrons."}, "notes": ["Sites are numbered by element in the order of the structure's list, and are given only where an element's atoms differ by 0.05 e or more.", "A Bader charge is not an oxidation state: in a salt it's usually smaller, and in an alloy it also counts how the atoms share the space.", "Our own script averages the atoms' charges, and gives any maximum of the density on a bond between two like atoms of a non-metal or metalloid to those atoms.", "The values leave out spin–orbit coupling.", "The remaining notes are on the crystal's structure and ground state.", "A partly filled 5f shell has several states in r²SCAN, and a calculation can end in one that is up to 0.1 eV per atom above the lowest, with another gap and another ranking of the magnetic orders.", "The ground state's moments on neptunium are the spins alone, without the orbital moments that spin–orbit coupling brings. The real moments on neptunium, and their order, may be quite different, or they may vanish.", "r²SCAN puts the filled 5f levels of neptunium too high and the empty ones too low, so the real gap may be much wider than r²SCAN's.", "With spin–orbit coupling a gap in r²SCAN+rVV10 is usually too narrow, so it needn't be nearer the real one than the gap without.", "r²SCAN+rVV10 can choose the wrong magnetic order, or give one to a crystal that really has none."], "caution": "The crystal's structure or ground state is in some doubt; see the notes after the results.", "structure": {"cell": {"a": 9.736, "c": 5.877}, "sites": [["K", "8h", 0.1956, 0.4057, 0], ["Np", "2a", 0, 0, 0], ["S", "2b", 0, 0, 0.5], ["S", "8h", 0.0817, 0.7571, 0]], "relaxed_in": "r²SCAN+rVV10", "starting_structure": "a calculated one, made by putting other elements into a structure from the Materials Project or the Crystallography Open Database and relaxing it with the learned potential PET-OMat"}, "values": {"mean_charges_e": {"K": 0.8, "Np": 2.03, "S": -1.05}, "charges_of_unlike_sites_e": {"S1": -1.15, "S2": -1.02}, "mean_basin_volumes_Å3": {"K": 21.1, "Np": 18.5, "S": 35.0}}, "ground_state": {"method": "r²SCAN+rVV10", "program": "our DFT code", "energy_above_hull_meV_per_atom": 121, "magnetic_order": "antiferromagnetic"}, "notes_on_the_results": {"notes": ["The remaining notes are on the crystal's structure and ground state.", "The crystal's relaxation moved far from the starting structure."]}, "run_times": {"this_property": ["Our DFT code, r²SCAN+rVV10 single point with Bader charges (20 atoms, 96 k-points, spin-polarised): 85 s on 16 vCPUs (Intel Xeon)."]}}